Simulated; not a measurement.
{"formula": "CaAu2F8", "space_group": "Pnnm", "property": "Mössbauer parameters", "of": {"nucleus": "197Au"}, "method": {"name": "r²SCAN", "program": "dft", "known_error": "Those of linear gold(I) were 11 to 38% too small, and those of square-planar gold(III) up to 1.9 mm/s off, most of all where the measured one is near zero."}, "notes": ["Spin–orbit coupling is left out, which can move the gradients at and beside Au. In our tests it moved some heavy elements' by next to nothing, and Bi's in Bi₂Se₃ by over half.", "The remaining notes are on the crystal's structure and ground state.", "In our tests on compounds of Rh, Ir, Pd, Pt or Au with oxygen or a halogen, the gap in r²SCAN was typically 30 to 50% narrower than HSE06's, which may itself be too wide.", "With spin–orbit coupling a gap in r²SCAN is usually too narrow, so it needn't be nearer the real one than the gap without."], "caution": "The crystal's structure or ground state is in some doubt; see the notes after the results.", "values": {"sites": {"Au": {"isomer_shift_mm_per_s": null, "quadrupole_splitting_mm_per_s": -2.1, "Vzz_1e21_V_per_m2": -19.5, "asymmetry": 0.29, "Vzz_axis": "at 88° to its shortest bond (to F)"}}}, "structure": {"cell": {"a": 5.538, "b": 10.962, "c": 5.667}, "sites": [["Ca", "2a", 0, 0, 0], ["Au", "4g", 0.1868, 0.3073, 0], ["F", "8h", 0.1559, 0.1776, 0.2281], ["F", "8h", 0.2146, 0.432, 0.2394]], "relaxed_in": "r²SCAN", "starting_structure": "a guess, made by putting other elements into another crystal's structure, and relaxing or resizing it with learned potentials"}, "ground_state": {"method": "r²SCAN", "program": "dft", "energy_above_hull_meV_per_atom": 28, "magnetic_order": "none"}, "notes_on_the_results": {"notes": ["The parameters are for atoms at rest. Velocities are for the γ ray of 77.3 keV. The splitting has the sign of eQVzz, for the ground level's tabulated quadrupole moment Q of +547 mb (Stone, IAEA, INDC(NDS)-0833, 2021).", "At Au the isomer shift comes out as −0.54 mm/s.", "By Löwdin's projections in the DFT code, Au's d orbitals hold 8.81 electrons, and dxy + dx²−y² − (dxz + dyz)/2 − dz² is −0.91, with z along the axis of Vzz. These counts move charge from anions to cations, so they compare only between sites with like neighbours, and to about 0.03 electron. A positive imbalance makes Vzz more positive, but uneven p orbitals, which aren't counted, often outweigh it.", "The isomer shift is against a source in Pt, from the density at the nucleus by a straight line that is fitted to the measured shifts of 12 sites. It misses those by nearly a fifth of their range, so the shift isn't given as a value.", "The remaining notes are on the crystal's structure and ground state.", "The crystal's relaxation began in space group P2_1/c with 22 atoms in the primitive cell, and ended within 0.03 Å of the higher symmetry of space group Pnnm.", "The crystal lies 28 meV per atom above another structure of this formula, one built by analogy with a form of CdAu₂F₈, in space group P4/mcc."]}, "run_times": {"this_property": ["r²SCAN single point with electric field gradients (22 atoms, 120 k-points): 32 s on 4 vCPUs (Intel Xeon).", "r²SCAN single point (22 atoms, 120 k-points): 13 s on 16 vCPUs (AMD EPYC).", "Together these used 5.6 vCPU-minutes."]}}